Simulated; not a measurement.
{"formula": "CsAg3Br6", "space_group": "P1", "property": "plasma frequency and Fermi velocity", "method": {"name": "r²SCAN+rVV10", "program": "The DFT code and BoltzTraP2 26.3.1", "known_error": "In our tests on 28 metals, its plasma frequencies missed the measured ones by 13% in the median and were mostly too high, most of all in the magnets Fe and FeSn, at 1.7 and 2.6 times the measured."}, "notes": ["BoltzTraP2 interpolated the bands from 2756 irreducible k-points. The sums over the Fermi surface are at 300 K, without spin–orbit coupling. The plasma frequency is Drude's, unscreened. All electrons are taken to have one mean free path λ, which isn't calculated. Correlations that make electrons heavier are left out."], "caution": "Some of these results are doubtful; see the notes after them.", "structure": {"cell": {"a": 7.185, "b": 7.249, "c": 7.643, "alpha": 93.99, "beta": 115.71, "gamma": 118.6}, "sites": [["Cs", "1a", 0, 0, 0], ["Ag", "1a", 0.102, 0.5762, 0.6421], ["Ag", "1a", 0.4572, 0.2403, 0.6997], ["Ag", "1a", 0.5011, 0.7474, 0.2471], ["Br", "1a", 0.0212, 0.17, 0.4887], ["Br", "1a", 0.3243, 0.8537, 0.4573], ["Br", "1a", 0.4663, 0.971, -0.0032], ["Br", "1a", 0.5364, 0.5142, 0.004], ["Br", "1a", 0.6379, 0.5486, 0.4862], ["Br", "1a", 0.9339, 0.4316, 0.9065]], "relaxed_in": "r²SCAN+rVV10", "starting_structure": "a calculated one from the Alexandria database"}, "values": {"plasma_frequency_eV": 0.53, "rms_fermi_velocity_1e5_m_per_s": 1.93, "resistivity_times_mean_free_path_1e-16_ohm_m2": 382, "lowest_plasma_frequency_eV": 0.28, "highest_plasma_frequency_eV": 0.76, "resistivity_times_mean_free_path_along_best_axis_1e-16_ohm_m2": 218, "resistivity_times_mean_free_path_along_worst_axis_1e-16_ohm_m2": null}, "ground_state": {"method": "r²SCAN+rVV10", "program": "dft", "energy_above_hull_meV_per_atom": 57, "magnetic_order": "none"}, "notes_on_the_results": {"notes": ["The plasma frequency is 0.76 eV at 22° from c, 0.45 at 14° from [110] and 0.28 at 20° from [1−11], with a root mean square of 0.53. On their own k-mesh, these sums have 0.087 states per eV and atom at the Fermi level.", "The resistivity times λ is 218 × 10⁻¹⁶ Ω m² at 19° from c, 427 at 13° from [110] and 1100 at 18° from [1−11], with a harmonic mean of 382. A product of over 999 isn't given as a value, since it is only rough, and the k-mesh's noise can make it far too low.", "In this method it has few carriers, whose number rests on a slight overlap of the bands, so these figures are only rough.", "The remaining notes are on the crystal's structure and ground state.", "The ground state's bands, in r²SCAN+rVV10, touch or overlap only slightly, and that functional can close a real gap."]}, "run_times": {"this_property": ["r²SCAN+rVV10 single point with band energies, 9 runs (10 atoms, 180 k-points): from 35 s (bands at 148 k-points) to 80 s (bands at 919 k-points) on 16 vCPUs, summing to 8.7 min.", "BoltzTraP2, band interpolation and Boltzmann transport, 4 runs (10 atoms, 3 bands): from 2 s (148 irreducible k-points) to 28 s (2,756 irreducible k-points) on 4 vCPUs (Intel Xeon), summing to 36 s.", "Together these used 2.4 vCPU-hours."]}}